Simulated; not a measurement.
{"title": "HF replacing H on (*Ge)(*GeH)₂GeH, with NH₃ as the proton's relay, on Ge(110), with one H on each top Ge atom", "sort": "exchange of an end group", "process": "chemical etching, by neutral molecules or atoms in a vacuum, with no ions, light or solvent", "equation": "(*Ge)(*GeH)₂GeH + HF(g) + NH₃(g) → (*Ge)(*GeH)₂GeF + H₂(g) + NH₃(g)", "notation": "A star marks an atom that is bound to the rest of the solid, a dot a dangling bond, and (g) one molecule or atom in the gas.", "surface": "Ge(110), with one H on each top Ge atom.", "molecules": ["HF, hydrogen fluoride", "NH₃, ammonia"], "series": [{"series": "A molecule breaks one of a surface atom's bonds (the proton's relay: NH₃; the surface: Ge(110), with one H on each top Ge atom; the site: 1; the bond: to H; the atom's end groups: H; the atom's bonds to the solid: 3)", "what_changes": "the etchant", "here": "HF"}, {"series": "A molecule breaks one of a surface atom's bonds (the etchant: HF; the surface: Ge(110), with one H on each top Ge atom; the site: 1; the bond: to H; the atom's end groups: H; the atom's bonds to the solid: 3)", "what_changes": "the proton's relay", "here": "NH₃"}, {"series": "A molecule breaks one of a surface atom's bonds (the etchant: HF; the proton's relay: NH₃; the atom's end groups: H; the atom's bonds to the solid: 3; the kind of bond: an end group's)", "what_changes": "the surface and its site", "here": "Ge(110), with one H on each top Ge atom; site 1; (*Ge)(*GeH)₂GeH; bond to H"}], "method": {"slab": "The slab was cut from the bulk crystal, with 5 atomic layers and an H-capped back. The lowest layer and its H are held. For this record DFT relaxed all but the 24 held atoms of the slab's 84 (Ge₆₀H₂₄), in a periodic cell of 12.00 by 11.31 Å at 90° (1.36 nm²) that is 27.5 Å high. The cell's sides and the held atoms' places were set beforehand, with our DFT code, another plane-wave PAW code.", "dft": "Plane-wave PAW DFT in VASP 6.6.1, with a cutoff of 500 eV, a 2×2 mesh of k-points shifted from Γ by 0.5 and 0.5 of a step, Gaussian smearing of 0.01 eV and a dipole correction. Each gas is one molecule in a box, at the same cutoff. The PAW datasets are VASP's F_GW_new, Ge_GW, Ge_d, H_GW and N_GW_new, whose projectors are applied in real space on slabs. Of an element's two, the one with the d shell as valence is for its atoms in the bonds that the search named, those that leave, those bound to N, O or F before the step, and a gas's. Structures were converged on r²SCAN+rVV10's own forces, to 0.03 eV/Å unless a doubt says otherwise, by our optimiser, in which a learned potential only chooses the next point. Each energy is then a single point from a fresh start, with its total moment held at a whole number. Where a closed shell on a slab had orbitals that polarise easily, or a narrow gap, a start with opposed moments was tried too, and a triplet if that won, if the gap was narrow or, in r²SCAN+rVV10, if one atom had filled and empty levels close together. A molecule with a small gap was tried at other total moments. Other methods began from r²SCAN+rVV10's moments, and on a slab kept an open shell's total. The lowest state is given, and that search can miss a lower one. The values in HSE06-D3(BJ), rev-vdW-DF2 and RPBE are such single points on r²SCAN+rVV10's structures, and not those methods' own minima or saddles. RPBE has no dispersion term, so can put a state that dispersion binds, as it does a large adsorbed molecule, far too high. Short launches in RPBE start each run, seed its spins, and print the charges of r²SCAN+rVV10's orbitals, which they then hold still. Their energies and forces, of which VASP can warn, aren't used. HSE06's exact exchange is on VASP's coarser grid (PRECFOCK = Fast), which by an estimate puts about 1% of such cases off by 0.02 to 0.05 eV, or over 10% of a small value.", "search": "Paths were searched with the potential PET-MAD (PET-MAD-S 1.6, learned from r²SCAN without spin), with D3(BJ) added. From 1 choice of reacting atoms it relaxed 179 poses with the bonds half made, tried to climb from 26 of them to saddles, and drove the bonds from 16 other starts, and found 41 paths, repeats included. 4 of the lowest paths were then tried in DFT. The record gives one that runs downhill from the gas if there is one, and otherwise the lowest, preferring those without side reactions. Each saddle has a negative curvature in DFT, and was followed down on both sides. A lower path, or another reaction altogether, may exist. Any barrier between the gas and the path's start wasn't searched for in DFT. Beside those counts, a second search from 40 new starts, with another learned potential, offered DFT one further path. The lowest product was also sought by a second search, from new starts.", "clusters": "A value “on a cluster” is the slab's in HSE06-D3(BJ), plus the named method's less HSE06-D3(BJ)'s on H14FGe4N, which is cut from each structure around the reacting atoms, with H on its 7 cut bonds. A gas is its own cluster. Those runs are PySCF's, all-electron and scalar-relativistic (X2C), with density fitting and no counterpoise correction. The functionals are in x2c-TZVPPall with added diffuse functions, and the VV10 and rVV10 terms are evaluated on densities that were converged without them. CCSD(T) is on restricted Hartree–Fock orbitals in x2c-TZVPPall, with a frozen core, and without the empty natural orbitals that MP2 and HSE06 hardly fill. MP2 adds those orbitals and the step to x2c-QZVPPall with diffuse functions, without extrapolating. Whatever the cluster leaves out, such as most of a molecule's binding by dispersion, stays the hybrid's. As a test of the cut, the change from r²SCAN+rVV10 to HSE06-D3(BJ) in the barrier differs by 0.02 eV between cluster and slab, or 2% of that value. In six steps of deposition, ωB97M-V's values on a cluster lay a mean 0.07 eV (6%) from its values on the whole slab in our DFT code, mostly binding more, and 0.19 eV (25%) for one adsorption.", "zero_point_terms": "They are harmonic, from the vibrations of 13 atoms at and around the reacting bonds, with all the others held. DFT's are from central differences of 0.03 Å, which soften the turning of an X–H, so that a free H₂'s or HF's reads up to about 200i cm⁻¹. "}, "known_errors": ["Where 17 saddles from the same search were set against experiments, mostly for small molecules on silicon and metals, r²SCAN+rVV10's energy from the gas was off by 0.38 eV on average (70% of their mean size), and too low in 16. Against seven measured activation energies of eliminations from silanes, halodisilanes and germanes in the gas, r²SCAN+rVV10 with zero-point terms was off by 0.18 eV on average (8%), and missed our mark on the changes between like reactions (0.28 eV off, or about 100% of their mean size). On those molecules ωB97M-V (7%) and CCSD(T) (5%) met our marks. The highest step of one atom's removal didn't predict the measured activation energies of eight whole etches of Si and SiO₂, and missed our mark. Three of those, all by halogens or their atoms, had a stage for which no path to a stable product was found, and the other five were off by 0.8 eV on average (about 80%). These checks, and any counts of repeated searches, are from calculations in our DFT code, another code. The quickest 26 of 28 steps that were searched afresh in both codes had the same sort of outcome, though in one a search found only a part of the path. Their r²SCAN+rVV10 barriers and other energies differed by a mean 0.018 eV (under 2%), and by at most 0.05 eV but for two reaction energies (0.13 and 0.28 eV), whose searches probably found different products. The other 2 weren't compared.", "In a random 44 steps with a whole barrier, a harder search from another seed moved that by a mean 0.04 eV (3%), and lowered no highest saddle by over 0.05 eV, but in two it found only a barrier 0.3 or 0.5 eV (5 or 48%) higher. Of eight with a partial or stray path, it lowered one by 1.05 eV (75% of those barriers' mean). Of 11 with no barrier, it gave a saddle in one. ", "Energies are electronic ones, extrapolated to no smearing, with no zero-point, thermal or entropy terms and no spin–orbit coupling. They hold for this slab and coverage, and the slab's size wasn't varied for this case."], "reacting_bonds": {"mechanism_searched": "The reacting Ge atom gains F, and the H atom from which it parts gains H. The proton goes by way of NH₃, which takes it and gives up one of its own.", "site_and_mechanism": "by a relay", "bonds_to_form": ["Ge49–F85", "N87–H86", "H73–H88"], "bonds_to_break": ["F85–H86", "N87–H88", "Ge49–H73"]}, "outcome": "One saddle was found on the path.", "values": [{"quantity": "barrier", "definition": "The energy of the saddle less that of the path's start.", "eV": {"r²SCAN+rVV10": 1.33, "CCSD(T) on a cluster": 1.81, "HSE06-D3(BJ)": 1.52, "rev-vdW-DF2": 1.3, "RPBE": 1.62, "ωB97M-V on a cluster": 1.67}, "agreement": "The slab's 3 methods with dispersion span 0.22 eV, or 17% of r²SCAN+rVV10's value.", "zero_point_term_to_add_eV": {"r²SCAN+rVV10": -0.09}}, {"quantity": "saddle's energy from the gas", "definition": "The energy of the saddle less that of the reactants apart. It's negative where the saddle lies below the gas's level.", "eV": {"r²SCAN+rVV10": 0.44, "CCSD(T) on a cluster": 1.06, "HSE06-D3(BJ)": 0.67, "rev-vdW-DF2": 0.41, "RPBE": 1.13, "ωB97M-V on a cluster": 0.86}, "agreement": "The slab's 3 methods with dispersion agree on the sign, and span 0.26 eV, or 59% of r²SCAN+rVV10's value. RPBE, without dispersion, has the same sign as r²SCAN+rVV10.", "zero_point_term_to_add_eV": {"r²SCAN+rVV10": 0.06}}, {"quantity": "reverse barrier", "definition": "The energy of the saddle less that of the path's end.", "eV": {"r²SCAN+rVV10": 1.18, "CCSD(T) on a cluster": 1.61, "HSE06-D3(BJ)": 1.23, "rev-vdW-DF2": 1.19, "RPBE": 1.45, "ωB97M-V on a cluster": 1.49}, "agreement": "The slab's 3 methods with dispersion span 0.05 eV, or 4% of r²SCAN+rVV10's value.", "zero_point_term_to_add_eV": {"r²SCAN+rVV10": 0.09}}, {"quantity": "adsorption energy", "definition": "The energy of the path's start less that of the reactants apart. It's negative where the gas binds, before it reacts. Only places near the reacting sites were searched.", "eV": {"r²SCAN+rVV10": -0.9, "CCSD(T) on a cluster": -0.75, "HSE06-D3(BJ)": -0.85, "rev-vdW-DF2": -0.88, "RPBE": -0.49, "ωB97M-V on a cluster": -0.81}, "agreement": "The slab's 3 methods with dispersion agree on the sign, and span 0.05 eV, or 6% of r²SCAN+rVV10's value. RPBE, without dispersion, has the same sign as r²SCAN+rVV10.", "zero_point_term_to_add_eV": {"r²SCAN+rVV10": 0.15}}, {"quantity": "reaction energy", "definition": "The energy of the products apart less that of the reactants apart. It's negative where the step releases energy. The surface after was relaxed from this path's end, and may not be in its lowest form.", "eV": {"r²SCAN+rVV10": -0.42, "CCSD(T) on a cluster": -0.25, "HSE06-D3(BJ)": -0.23, "rev-vdW-DF2": -0.45, "RPBE": -0.34, "ωB97M-V on a cluster": -0.32}, "agreement": "The slab's 3 methods with dispersion agree on the sign, and span 0.22 eV, or 52% of r²SCAN+rVV10's value. RPBE, without dispersion, has the same sign as r²SCAN+rVV10.", "zero_point_term_to_add_eV": {"r²SCAN+rVV10": -0.12}}, {"quantity": "reaction energy before anything leaves", "definition": "The energy of the path's end less that of the reactants apart.", "eV": {"r²SCAN+rVV10": -0.74, "CCSD(T) on a cluster": -0.56, "HSE06-D3(BJ)": -0.56, "rev-vdW-DF2": -0.78, "RPBE": -0.33, "ωB97M-V on a cluster": -0.63}, "agreement": "The slab's 3 methods with dispersion agree on the sign, and span 0.22 eV, or 30% of r²SCAN+rVV10's value. RPBE, without dispersion, has the same sign as r²SCAN+rVV10.", "zero_point_term_to_add_eV": {"r²SCAN+rVV10": -0.03}}, {"quantity": "desorption energy of what leaves", "definition": "The energy of the products apart less that of the path's end. It includes the surface's relaxation afterwards, and no barrier to it was searched for.", "eV": {"r²SCAN+rVV10": 0.33, "CCSD(T) on a cluster": 0.31, "HSE06-D3(BJ)": 0.33, "rev-vdW-DF2": 0.33, "RPBE": -0.02, "ωB97M-V on a cluster": 0.31}, "agreement": "The slab's 3 methods with dispersion agree on the sign, and span 0.00 eV, or 0% of r²SCAN+rVV10's value.", "zero_point_term_to_add_eV": {"r²SCAN+rVV10": -0.09}}], "rate_constants": {"about": "log₁₀ of rates in s⁻¹ over one saddle at one site, by harmonic transition-state theory. Each takes its method's energies, and r²SCAN+rVV10's quantum vibrations of the atoms that the zero-point terms cover, with those under 50 cm⁻¹ raised to that. The spread is that of the methods with dispersion. It isn't the whole error, since tunnelling, other paths, anharmonic motion and the other atoms' entropy are left out. None is given where a barrier is too low for the theory, or from a molecule that the method binds by under 3kT. They haven't been checked against measurements, and aren't rates of growth or etching.", "tables": [{"of": "From the path's start over the saddle. The molecule can desorb instead, so this doesn't rank gases by how readily they react.", "rates": [{"celsius": 25, "log10_per_second": {"r²SCAN+rVV10": -9.4, "CCSD(T) on a cluster": -17.4, "HSE06-D3(BJ)": -12.6, "rev-vdW-DF2": -8.8, "RPBE": -14.3, "ωB97M-V on a cluster": -15.1}, "spread_in_decades": 8.6}, {"celsius": 250, "log10_per_second": {"r²SCAN+rVV10": -0.4, "CCSD(T) on a cluster": -5.0, "HSE06-D3(BJ)": -2.2, "rev-vdW-DF2": 0.0, "RPBE": -3.2, "ωB97M-V on a cluster": -3.7}, "spread_in_decades": 5.0}, {"celsius": 600, "log10_per_second": {"r²SCAN+rVV10": 4.4, "CCSD(T) on a cluster": 1.6, "HSE06-D3(BJ)": 3.3, "rev-vdW-DF2": 4.6, "RPBE": 2.7, "ωB97M-V on a cluster": 2.4}, "spread_in_decades": 3.0}]}, {"of": "Backwards from the path's end over the saddle. The molecule can desorb instead, so this doesn't rank gases by how readily they react.", "rates": [{"celsius": 25, "log10_per_second": {"r²SCAN+rVV10": -10.6, "CCSD(T) on a cluster": -18.0, "HSE06-D3(BJ)": -11.6, "rev-vdW-DF2": -10.9, "RPBE": null, "ωB97M-V on a cluster": -15.8}, "spread_in_decades": 7.4}, {"celsius": 250, "log10_per_second": {"r²SCAN+rVV10": -2.1, "CCSD(T) on a cluster": -6.3, "HSE06-D3(BJ)": -2.6, "rev-vdW-DF2": -2.2, "RPBE": null, "ωB97M-V on a cluster": -5.1}, "spread_in_decades": 4.2}, {"celsius": 600, "log10_per_second": {"r²SCAN+rVV10": 2.3, "CCSD(T) on a cluster": null, "HSE06-D3(BJ)": 1.9, "rev-vdW-DF2": 2.2, "RPBE": null, "ωB97M-V on a cluster": null}}]}]}, "notes": ["Where two minima follow each other on the path, the saddle between them wasn't located. They can differ in conformation or in bonding.", "A separate search over sites and conformers found no product of this equation alone that lies more than 0.05 eV below this path's."], "states": {"about": "All of these are r²SCAN+rVV10's, unless a key names another method. An atom's number is its place in the cell, and a bonded neighbour is any atom within about 1.3 times the sum of the covalent radii, which at a saddle can be a mere contact. Energies count from the surface before the step, with any arriving gas far away. An imaginary wavenumber is from DFT's curvature along a direction that the optimiser's model gave, so its size is roughly a lower limit. Stiff vibrations are the harmonic ones above 1300 cm⁻¹, of the atoms around the reacting bonds alone. A slab's gap and edges are those of the whole thin slab at its k-points, surface states and underside included, so they aren't the material's own. Those points omit Γ, so they can overstate even the slab's gap, and serve only to compare states. Where a molecule has no bound empty level, its LUMO is a state of its box. The dipole is the whole cell's, and is positive where its positive end is on top. Bader's charges are left out where their basins were doubtful, and on a slab with covalent bonds between like atoms, where their signs can mislead. Hirshfeld's are on another scale, and are usually several times smaller. ", "in_order": [{"state": "the surface before the step", "is": "a minimum", "lengths_Å": {"Ge49–H73": 1.54}, "stiff_vibrations_per_cm": [2040, 2063, 2066], "bonded_neighbours_Å": {"Ge49": "H73 1.54, Ge57 2.43, Ge55 2.43, Ge45 2.44", "H73": "Ge49 1.54"}, "hirshfeld_charges_e": {"Ge49": 0.06, "H73": -0.06}, "gap_eV": {"r²SCAN+rVV10": 2.13, "HSE06-D3(BJ)": 2.47}, "band_edges_from_the_vacuum_eV": {"r²SCAN+rVV10": {"highest_filled": -4.97, "lowest_empty": -2.84}, "HSE06-D3(BJ)": {"highest_filled": -5.15, "lowest_empty": -2.68}}, "dipole_e_Å": -0.01}, {"state": "the first arriving gas", "is": "a molecule of HF", "lengths_Å": {"F85–H86": 0.92}, "stiff_vibrations_per_cm": [4055], "bonded_neighbours_Å": {"F85": "H86 0.92", "H86": "F85 0.92"}, "hirshfeld_charges_e": {"F85": -0.22, "H86": 0.22}, "homo_lumo_gap_eV": {"r²SCAN+rVV10": 9.72, "HSE06-D3(BJ)": 10.73}}, {"state": "the second arriving gas", "is": "a molecule of NH₃", "lengths_Å": {"N87–H88": 1.01}, "stiff_vibrations_per_cm": [1663, 1665, 3449, 3570, 3574], "bonded_neighbours_Å": {"N87": "H89 1.01, H88 1.01, H90 1.01", "H88": "N87 1.01"}, "hirshfeld_charges_e": {"N87": -0.3, "H88": 0.1}, "homo_lumo_gap_eV": {"r²SCAN+rVV10": 6.21, "HSE06-D3(BJ)": 6.75}}, {"state": "the path's start", "is": "a minimum", "energy_eV": -0.9, "lengths_Å": {"Ge49–F85": 3.22, "N87–H86": 1.59, "H73–H88": 2.57, "F85–H86": 0.98, "N87–H88": 1.02, "Ge49–H73": 1.54}, "bonded_neighbours_Å": {"Ge49": "H73 1.54, Ge55 2.43, Ge57 2.43, Ge45 2.44", "H73": "Ge49 1.54", "F85": "H86 0.98", "H86": "F85 0.98", "N87": "H90 1.01, H88 1.02, H89 1.02", "H88": "N87 1.02"}, "hirshfeld_charges_e": {"Ge49": 0.06, "H73": -0.06, "F85": -0.27, "H86": 0.1, "N87": -0.19, "H88": 0.13}, "gap_eV": {"r²SCAN+rVV10": 2.13, "HSE06-D3(BJ)": 2.47}, "dipole_e_Å": 0.17}, {"state": "intermediate 1", "is": "a minimum", "energy_eV": -0.88, "lengths_Å": {"Ge49–F85": 3.57, "N87–H86": 1.57, "H73–H88": 3.56, "F85–H86": 0.99, "N87–H88": 1.02, "Ge49–H73": 1.54}}, {"state": "the saddle", "is": "a saddle", "energy_eV": 0.44, "lengths_Å": {"Ge49–F85": 1.87, "N87–H86": 1.02, "H73–H88": 0.98, "F85–H86": 1.95, "N87–H88": 1.33, "Ge49–H73": 1.84}, "angles_deg": {"H86–F85–Ge49": 125, "H73–Ge49–F85": 78, "F85–H86–N87": 120, "H88–N87–H86": 99, "N87–H88–H73": 172, "Ge49–H73–H88": 124}, "imaginary_wavenumber_per_cm": 626, "bonded_neighbours_Å": {"Ge49": "H73 1.84, F85 1.87, Ge55 2.45, Ge57 2.47, Ge45 2.50", "H73": "H88 0.98, Ge49 1.84", "F85": "Ge49 1.87", "H86": "N87 1.02", "N87": "H90 1.01, H89 1.01, H86 1.02, H88 1.33", "H88": "H73 0.98, N87 1.33"}, "hirshfeld_charges_e": {"Ge49": 0.17, "H73": -0.1, "F85": -0.26, "H86": 0.13, "N87": -0.12, "H88": 0.04}, "gap_eV": {"r²SCAN+rVV10": 1.98, "HSE06-D3(BJ)": 2.34}, "dipole_e_Å": 0.48}, {"state": "the path's end", "is": "a minimum", "energy_eV": -0.74, "lengths_Å": {"Ge49–F85": 1.8, "N87–H86": 1.02, "H73–H88": 0.75, "F85–H86": 2.18, "N87–H88": 3.85, "Ge49–H73": 3.77}, "stiff_vibrations_per_cm": [1651, 1666, 2066, 2069, 3425, 3542, 3558, 4337], "bonded_neighbours_Å": {"Ge49": "F85 1.80, Ge57 2.44, Ge45 2.44, Ge55 2.44", "H73": "H88 0.75", "F85": "Ge49 1.80", "H86": "N87 1.02", "N87": "H90 1.02, H89 1.02, H86 1.02", "H88": "H73 0.75"}, "hirshfeld_charges_e": {"Ge49": 0.18, "H73": -0.01, "F85": -0.23, "H86": 0.08, "N87": -0.27, "H88": -0.01}, "gap_eV": {"r²SCAN+rVV10": 2.12, "HSE06-D3(BJ)": 2.47}, "dipole_e_Å": 0.07}, {"state": "the surface after the step", "is": "a minimum", "lengths_Å": {"Ge49–F85": 1.78}, "stiff_vibrations_per_cm": [2069, 2075], "bonded_neighbours_Å": {"Ge49": "F85 1.78, Ge57 2.44, Ge45 2.44, Ge55 2.44", "F85": "Ge49 1.78"}, "hirshfeld_charges_e": {"Ge49": 0.18, "F85": -0.25}, "gap_eV": {"r²SCAN+rVV10": 2.13, "HSE06-D3(BJ)": 2.48}, "band_edges_from_the_vacuum_eV": {"r²SCAN+rVV10": {"highest_filled": -5.18, "lowest_empty": -3.05}, "HSE06-D3(BJ)": {"highest_filled": -5.36, "lowest_empty": -2.88}}, "dipole_e_Å": -0.17}, {"state": "the first leaving gas", "is": "a molecule of H₂", "lengths_Å": {"H73–H88": 0.74}, "stiff_vibrations_per_cm": [4376], "bonded_neighbours_Å": {"H73": "H88 0.74", "H88": "H73 0.74"}, "hirshfeld_charges_e": {"H73": 0.0, "H88": 0.0}, "homo_lumo_gap_eV": {"r²SCAN+rVV10": 10.86, "HSE06-D3(BJ)": 11.46}}, {"state": "the second leaving gas", "is": "a molecule of NH₃", "lengths_Å": {"N87–H86": 1.01}, "stiff_vibrations_per_cm": [1662, 1666, 3448, 3570, 3571], "bonded_neighbours_Å": {"H86": "N87 1.01", "N87": "H90 1.01, H89 1.01, H86 1.01"}, "hirshfeld_charges_e": {"H86": 0.1, "N87": -0.3}, "homo_lumo_gap_eV": {"r²SCAN+rVV10": 6.21, "HSE06-D3(BJ)": 6.75}}]}, "structures": {"about": "Positions in Å of the reacting groups and the atoms that hold them, with the vacuum along +z. The minima and saddles are r²SCAN+rVV10's. The slab is periodic in its plane, so two bonded atoms may be printed a cell apart.", "the path's start": "Ge45 6.00 0.01 13.23; Ge49 5.99 1.42 15.22; Ge55 4.00 2.81 15.24; Ge57 7.99 2.81 15.23; H73 5.98 0.45 16.41; F85 6.06 2.56 18.23; H86 6.70 1.83 18.41; N87 7.71 0.62 18.66; H88 7.22 -0.26 18.55; H89 8.46 0.62 17.98; H90 8.12 0.63 19.58", "the saddle": "Ge45 6.01 0.01 13.31; Ge49 5.99 1.41 15.38; Ge55 3.99 2.83 15.26; Ge57 8.00 2.85 15.18; H73 4.93 0.07 16.06; F85 6.77 1.11 17.05; H86 6.24 -0.31 18.28; N87 5.54 -1.00 18.01; H88 5.12 -0.43 16.88; H89 5.98 -1.89 17.81; H90 4.82 -1.11 18.71", "the path's end": "Ge45 6.00 -0.04 13.20; Ge49 6.00 1.46 15.13; Ge55 3.97 2.81 15.23; Ge57 8.02 2.82 15.22; H73 4.27 0.54 18.34; F85 6.01 0.37 16.55; H86 6.03 -1.46 17.73; N87 6.01 -2.40 18.12; H88 3.73 0.60 18.85; H89 6.83 -2.49 18.71; H90 5.20 -2.45 18.72"}, "run_times": ["search for the step's paths with the learned potential PET-MAD and D3(BJ) (90 atoms): 1,694 s on 16 vCPUs (AMD EPYC).", "starts for a second search with the learned potential PET-MAD and D3(BJ) (90 atoms): 266 s on 8 vCPUs (AMD EPYC).", "searches for saddles and their ends with a learned potential, and not DFT (90 atoms): 39 s on one shared H100.", "single points on a second search's paths with the learned potential PET-MAD and D3(BJ) (90 atoms): 48 s on 4 vCPUs (AMD EPYC).", "search for the lowest product with the learned potential PET-MAD and D3(BJ), 2 runs (86 to 90 atoms): 96 to 120 s each on 16 vCPUs (AMD EPYC).", "first guesses at the step's saddles with the learned potential PET-MAD and D3(BJ) (86 atoms): 165 s on 16 vCPUs (AMD EPYC).", "relaxations with a learned potential, and not DFT (84 atoms): 10 s on one shared H100.", "checks of the proposed structures with the learned potential PET-MAD and D3(BJ) (86 atoms): 22 s on 8 vCPUs (AMD EPYC).", "single points of a molecule or a capped cluster in HSE06-D3(BJ), ωB97M-V, r²SCAN+rVV10, in a triple-zeta basis, in PySCF, 9 runs (2 to 20 atoms): 6 to 179 s each on 8 vCPUs (AMD EPYC).", "CCSD(T) of a molecule or a capped cluster in a triple-zeta basis, with MP2 in a quadruple-zeta one, in PySCF, 5 runs (14 to 20 atoms): 302 to 1,765 s each on 16 vCPUs (AMD EPYC, Intel Xeon).", "CCSD(T) of a molecule or a capped cluster in a triple-zeta basis, with MP2 in a quadruple-zeta one, in PySCF, 4 runs (2 to 4 atoms): 4 to 10 s each on 8 vCPUs (AMD EPYC)."]}